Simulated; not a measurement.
{"formula": "LiV2O4", "space_group": "R-3m", "property": "magnetocrystalline anisotropy and orbital moments", "method": {"name": "r²SCAN with spin–orbit coupling, by second variation with a local stand-in for r²SCAN's exchange–correlation kernel in the spins' response", "program": "dft", "known_error": "On 20 ferromagnetic metals in our tests, given their measured structures and orders, it had the measured easy direction for 15 and the anisotropy constant within a factor of two for 10, but another order can reverse its sign."}, "notes": ["The finest k-mesh has 2,744 points, with 86 empty bands and a smearing of 0.1 eV.", "An element's sites are numbered as they come in the structure.", "The remaining notes are on the crystal's structure and ground state.", "r²SCAN+U can choose the wrong magnetic order, or give one to a crystal that really has none.", "With a U, an order of the d orbitals can distort a crystal far more than it really does."], "caution": "Some of these results are doubtful; see the notes after them.", "values": {"anisotropy_constant_MJ_per_m3": null}, "structure": {"cell": {"a": 5.849, "c": 14.155}, "sites": [["Li", "6c", 0, 0, 0.3753], ["V", "3a", 0, 0, 0], ["V", "9d", 0.5, 0, 0.5], ["O", "6c", 0, 0, 0.2394], ["O", "18h", 0.1523, 0.8477, 0.0872]], "relaxed_in": "r²SCAN+U (U = 1 eV on V)", "starting_structure": "a measured one from the Crystallography Open Database"}, "ground_state": {"method": "r²SCAN+U", "program": "dft", "energy_above_hull_meV_per_atom": 25, "magnetic_order": "ferromagnetic"}, "notes_on_the_results": {"notes": ["None of the figures below is given as a value, since r²SCAN loses the gap that the crystal has in its ground state.", "Spin–orbit coupling is added to the collinear state by second variation. In r²SCAN the spin moments within atomic spheres are V2 1.17, V1 1.18 μB. This calculation leaves out the U, so its moments and gap differ from the ground state's. The net spin moment gives μ₀M = 0.50 T.", "The spins come out lying in the plane at right angles to c. Along c they cost 0.0034 meV per magnetic atom more, so K = −0.0158 MJ/m³, to within about 0.0064 from the k-points and their smearing.", "Orbital moments within atomic spheres, in second variation, with the spins along c and then along a, and positive where parallel to the atom's spin: V2 −0.028 and −0.030; V1 −0.029 and −0.029 μB.", "The remaining notes are on the crystal's structure and ground state.", "The crystal's structure is within 0.1 Å of space group Fd-3m.", "The crystal's relaxation began in space group Fd-3m with 14 atoms in the primitive cell, and didn't keep that symmetry.", "The V ions lie on a symmetry axis and, by a rough count from the net moment, may have their d level partly filled, and no run started from a Jahn–Teller distortion that alternates from ion to ion. So r²SCAN+U could have missed a gap that needs such a distortion, or an order of the orbitals or charges.", "The crystal comes out as a metal with its U, which suits insulators: a U favours moments, and an order of charges or orbitals that would open a gap can be missed."]}, "run_times": {"this_property": ["r²SCAN single point with force-theorem magnetic anisotropy, 2 runs (14 atoms, 7×7×7 k-mesh, spin-polarised): 29 s and 76 s (14×14×14 k-mesh for the non-self-consistent bands) on 16 vCPUs (AMD EPYC).", "pymatgen, Ewald sums of magnetic dipoles: 1 s on 4 vCPUs (AMD EPYC).", "Together these used 28 vCPU-minutes."]}}